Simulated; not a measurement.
{"formula": "La2Ir3Ge5", "space_group": "Ibam", "property": "electric field gradients and quadrupole couplings", "method": {"name": "r²SCAN", "program": "dft", "known_error": "These runs use's own PAW data, which differ from the ground state's."}, "notes": ["The gradients are for atoms at rest. Vzz is the tensor's principal value of largest size. A coupling is the size of eQVzz/h, for the isotope's tabulated quadrupole moment Q (Stone, IAEA, INDC(NDS)-0833, 2021). A site's number counts its element's sites in the structure's order.", "Spin–orbit coupling is left out, which can move the gradients at and beside Ir. In our tests it moved some heavy elements' by next to nothing, and Bi's in Bi₂Se₃ by over half."], "caution": "Some of these results are doubtful; see the notes after them.", "values": {"sites": {"La": {"Vzz_1e21_V_per_m2": -3.45, "asymmetry": 0.88, "isotope": "139La", "quadrupole_coupling_size_MHz": 17.2, "highest_NQR_line_MHz": 3.37}, "Ir1": {"Vzz_1e21_V_per_m2": -19.1, "asymmetry": 0.46, "Vzz_axis": "along a", "isotope": "191Ir", "quadrupole_coupling_size_MHz": 376, "highest_NQR_line_MHz": 195}, "Ir2": {"Vzz_1e21_V_per_m2": -6.88, "asymmetry": 0.55, "Vzz_axis": "at 31° to its shortest bond (to Ge)", "isotope": "191Ir", "quadrupole_coupling_size_MHz": 136, "highest_NQR_line_MHz": 71.2}, "Ge1": {"Vzz_1e21_V_per_m2": 6.54, "asymmetry": 0.19, "isotope": "73Ge", "quadrupole_coupling_size_MHz": 31.0, "highest_NQR_line_MHz": 5.15}, "Ge2": {"Vzz_1e21_V_per_m2": -9.65, "asymmetry": 0.71, "isotope": "73Ge", "quadrupole_coupling_size_MHz": 45.7, "highest_NQR_line_MHz": 7.3}, "Ge3": {"Vzz_1e21_V_per_m2": -9.58, "asymmetry": 0.1, "isotope": "73Ge", "quadrupole_coupling_size_MHz": 45.4, "highest_NQR_line_MHz": 7.56}}}, "structure": {"cell": {"a": 10.264, "b": 12.06, "c": 6.123}, "sites": [["La", "8j", 0.2306, 0.3685, 0], ["Ir", "4a", 0, 0, 0.25], ["Ir", "8j", 0.111, 0.6403, 0], ["Ge", "4b", 0.5, 0, 0.25], ["Ge", "8g", 0, 0.2278, 0.25], ["Ge", "8j", 0.1561, 0.1019, 0]], "relaxed_in": "r²SCAN", "starting_structure": "a calculated one from the Materials Project"}, "ground_state": {"method": "r²SCAN", "program": "dft", "energy_above_hull_meV_per_atom": 0, "magnetic_order": "none"}, "notes_on_the_results": {"notes": ["By Löwdin's projections in the DFT code, Ir1's d orbitals hold 8.04 electrons, and dxy + dx²−y² − (dxz + dyz)/2 − dz² is −0.10, with z along the axis of Vzz; Ir2's d orbitals hold 8.08 electrons, and dxy + dx²−y² − (dxz + dyz)/2 − dz² is +0.01, with z along the axis of Vzz. These counts move charge from anions to cations, so they compare only between sites with like neighbours, and to about 0.03 electron. A positive imbalance makes Vzz more positive, but uneven p orbitals, which aren't counted, often outweigh it.", "The gradient at Ir1 and Ir2 is less sure than the known error says.", "At La, Ge1, Ge2 and Ge3, a coarser mesh of k-points may change the gradient by up to a quarter, or by 0.04 × 10²¹ V/m² where it is small.", "Where the asymmetry is near 1, Vzz's sign and axis say little."]}, "run_times": {"this_property": ["r²SCAN single point with electric field gradients (20 atoms, 540 k-points): 3.8 min on 4 vCPUs (Intel Xeon).", "r²SCAN single point with electric field gradients on a coarser k-mesh as a check (20 atoms, 256 k-points): 85 s on 4 vCPUs (Intel Xeon).", "r²SCAN single point (20 atoms, 256 k-points): 30 s on 16 vCPUs (AMD EPYC).", "Together these used 29 vCPU-minutes."]}}